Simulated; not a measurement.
{"material": "amorphous Al₂O₃", "defect": "N in place of O", "method": "These results are calculated by density functional theory, in the hybrid HSE06 unless a key names another functional. The film is modelled by 6 periodic cells, with no surface, which were chosen from 8 for a low energy and a wide gap. First the learned potential PET-MAD-S 1.6 quenched them from the melt at about 60 K/ps, with springs to keep hot anions from pairing. r²SCAN then aged each by keeping whichever of over 100 local disturbances lowered it, and r²SCAN+rVV10 relaxed it to zero stress. Plain r²SCAN then relaxed its atoms once more. Each site is a random O atom of a cell. The film only relaxes about the defect, and isn't melted or annealed with it, so an impurity that was there during growth may be bonded otherwise. Our plane-wave PAW DFT code relaxed each charge at fixed volume and spin, first in r²SCAN (500 eV) from distorted starts and from the neighbouring charges' structures, and then in HSE06 (450 eV) from the best of those, at the k-point (¼, ¼, ¼), with Γ too for the band edges. Spin–orbit coupling and zero-point motion are left out. Charged cells have Kumagai and Oba's correction, and vertical levels that of Gake et al., both in our own code, with the film's dielectric constants from perturbation theory in r²SCAN, at Γ in one to three of its cells.", "known_error": "In our tests, mostly on vacancies, H and main-group guests in oxides and nitrides, a site's thermodynamic level in HSE06 moved by 0.05 eV in VASP at the same structures (root mean square), by 0.2 in a cell four times as large, and by 0.2 with 60% more starts, which moved a mean of six sites by 0.1. Most hardly moved, and a few by 1 eV or more. Those starts moved HSE06's vertical levels by 0.4 eV, and formation energies in both HSE06 and r²SCAN by 0.2, apart from two sites in Si₃N₄. Where we compared them, HSE06's gaps of such cells lay from about 1.5 eV under measured ones (SiO₂ and AlN) to about 1 over (Nb₂O₅), so whether a level near an edge is in a real film's gap isn't settled.", "check_against_measurements": "In HSE06, eleven vertical levels in amorphous oxides were 0.9 eV from measured absorption, photoemission and detrapping energies (root mean square), which misses our bar of 0.6, though an absorption also has the attraction that these leave out. The error in a change was 1.2 eV, against 2.1 for predicting none. HSE06's thermodynamic levels in two silicate glasses failed against redox potentials in melts: under 80% of pairs were in order, and changes were worse than predicting none. A melt compensates each charge and these cells don't, and the errors follow the defect's charge, by about 1 eV for each unit.", "definitions": "A level is the Fermi level at which two relaxed charges are equal in energy, whatever barrier lies between them. A vertical level keeps the atoms of its first charge, and has no attraction between electron and hole. Each method's edges are its own highest filled and lowest empty levels of the same cell with nothing added. They can be tail states, and they and the film's own traps can lie on the miscoordinated atoms that a fast quench leaves. U is the level at which a charge gains an electron less that at which it loses one. It is given only at sites where every carrier is on or beside the defect, so its mean needn't be the difference of the mean levels. A carrier counts as spread if under about half of it lies in a sphere of 15 atoms' volume. So small a cell can't hold a shallow, hydrogen-like state. A state with no unpaired electron is spin-restricted. Each method has its own state of each charge, which is the lowest that it found, except that one with a spread carrier has to be 0.7 eV lower to count, and one with a carrier trapped elsewhere 0.5 eV. Charges that weren't tried can be lower, as the film itself can trap further carriers. A bond is any contact within 0.45 Å of the covalent radii's sum that no third atom bridges at over 80°. Formation energies have the Fermi level at the method's own valence edge, and exchange atoms with N₂ molecules and O₂ molecules. They leave out what the glass itself gained, where undoing the defect shows a gain.", "charges_tried": ["+1", "0", "−1"], "sites": 6, "levels": [{"charges": "+1/0", "above_valence_edge_in_hse06_ev": {"mean": 1.53, "standard_deviation": 0.61, "sites": 6}, "below_conduction_edge_in_hse06_ev": {"mean": 3.93, "standard_deviation": 0.6, "sites": 6}, "above_valence_edge_by_site_in_hse06_ev": [2.05, 2.0, 0.43, 1.6, 1.84, 1.28], "above_valence_edge_in_r2scan_ev": {"mean": 0.61, "standard_deviation": 0.43, "sites": 6}}, {"charges": "0/−1", "above_valence_edge_in_hse06_ev": {"mean": 2.39, "standard_deviation": 0.41, "sites": 6}, "below_conduction_edge_in_hse06_ev": {"mean": 3.07, "standard_deviation": 0.37, "sites": 6}, "above_valence_edge_by_site_in_hse06_ev": [3.06, 2.47, 1.92, 2.14, 2.16, 2.57], "above_valence_edge_in_r2scan_ev": {"mean": 1.58, "standard_deviation": 0.41, "sites": 6}}], "vertical_levels": [{"from_charge": "+1", "to_charge": "0", "above_valence_edge_in_hse06_ev": {"mean": 4.94, "sites": 1}, "below_conduction_edge_in_hse06_ev": {"mean": 0.58, "sites": 1}, "above_valence_edge_by_site_in_hse06_ev": [null, null, 4.94, null, null, null], "notes_on_hse06": ["At 5 of the 6 sites there is no value, as a carrier lay away from the defect, the orbital nearest the gap wasn't the defect's, the changed state wasn't found on it, or a calculation failed. The mean leaves such sites out."]}, {"from_charge": "0", "to_charge": "+1", "above_valence_edge_in_hse06_ev": {"mean": -0.31, "sites": 1}, "below_conduction_edge_in_hse06_ev": {"mean": 5.98, "sites": 1}, "above_valence_edge_by_site_in_hse06_ev": [-0.31, null, null, null, null, null], "notes_on_hse06": ["At 1 of the 6 sites it lies within the valence band.", "At 5 of the 6 sites there is no value, as a carrier lay away from the defect, the orbital nearest the gap wasn't the defect's, the changed state wasn't found on it, or a calculation failed. The mean leaves such sites out."]}, {"from_charge": "0", "to_charge": "−1", "above_valence_edge_in_hse06_ev": {"mean": 3.98, "standard_deviation": 0.34, "sites": 6}, "below_conduction_edge_in_hse06_ev": {"mean": 1.48, "standard_deviation": 0.31, "sites": 6}, "above_valence_edge_by_site_in_hse06_ev": [4.63, 3.85, 3.64, 3.81, 3.95, 4.03]}, {"from_charge": "−1", "to_charge": "0", "above_valence_edge_in_hse06_ev": {"mean": 0.84, "standard_deviation": 0.54, "sites": 5}, "below_conduction_edge_in_hse06_ev": {"mean": 4.61, "standard_deviation": 0.46, "sites": 5}, "above_valence_edge_by_site_in_hse06_ev": [1.51, 1.11, null, 0.25, 0.3, 1.04], "notes_on_hse06": ["At 1 of the 6 sites there is no value, as a carrier lay away from the defect, the orbital nearest the gap wasn't the defect's, the changed state wasn't found on it, or a calculation failed. The mean leaves such sites out."]}], "u_by_charge_in_hse06_ev": {"0": {"mean": 0.86, "standard_deviation": 0.48, "sites": 6}}, "states_in_hse06": [{"charge": "+1", "sites_by_where_its_carriers_lie": {"on or beside the defect": 6}, "sites_where_it_is_the_lowest_of_the_charges_tried_somewhere_in_the_gap": 6, "sites_by_unpaired_electrons": {"0": 6}, "sites_with_a_new_bond_between_anions": {"N–O": 6}, "bonds_of_the_added_N": {"Al": {"mean_number": 3.0, "mean_length_angstrom": 1.93}, "O": {"mean_number": 1.0, "mean_length_angstrom": 1.53}}, "formation_energy_in_hse06_ev": {"mean": 3.81, "standard_deviation": 0.52, "sites": 6}, "formation_energy_in_r2scan_ev": {"mean": 4.69, "standard_deviation": 0.35, "sites": 6}}, {"charge": "0", "sites_by_where_its_carriers_lie": {"on or beside the defect": 6}, "sites_where_it_is_the_lowest_of_the_charges_tried_somewhere_in_the_gap": 6, "sites_by_unpaired_electrons": {"1": 6}, "sites_by_element_with_most_spin": {"N": 6}, "spin_on_the_added_N_where_the_state_has_unpaired_electrons": {"mean": 0.85, "standard_deviation": 0.02, "sites": 6}, "bonds_of_the_added_N": {"Al": {"mean_number": 3.0, "mean_length_angstrom": 1.88}}, "formation_energy_in_hse06_ev": {"mean": 5.35, "standard_deviation": 0.14, "sites": 6}, "formation_energy_in_r2scan_ev": {"mean": 5.3, "standard_deviation": 0.13, "sites": 6}}, {"charge": "−1", "sites_where_it_is_the_lowest_of_the_charges_tried_somewhere_in_the_gap": 6, "sites_by_unpaired_electrons": {"0": 6}, "bonds_of_the_added_N": {"Al": {"mean_number": 3.5, "mean_length_angstrom": 1.87}}, "formation_energy_in_hse06_ev": {"mean": 7.74, "standard_deviation": 0.48, "sites": 6}, "formation_energy_in_r2scan_ev": {"mean": 6.88, "standard_deviation": 0.49, "sites": 6}}], "film": {"cells": 6, "atoms_in_a_cell": {"Al": 44, "O": 66}, "atoms_of_all_its_cells_by_number_of_bonds_in_r2scan": {"Al": {"4": 123, "5": 122, "6": 19}, "O": {"2": 13, "3": 342, "4": 41}}, "density_in_r2scan_rvv10_g_per_cm3": 3.18, "static_dielectric_constant_in_r2scan": 7.95, "electronic_dielectric_constant_in_r2scan": 2.79, "gap_in_hse06_ev": 5.46, "gap_in_r2scan_ev": 4.36, "cells_found_to_trap_one_hole_stably_with_nothing_added_in_hse06": "6 of 6", "level_of_that_hole_above_valence_edge_in_hse06_ev": {"mean": 0.62, "standard_deviation": 0.25, "sites": 6}, "cells_found_to_trap_one_electron_stably_with_nothing_added_in_hse06": "0 of 6"}, "run_times": ["a batch of r²SCAN relaxations in our DFT code, 68 runs (110 atoms): 11 to 461 s each on 16 vCPUs (AMD EPYC, Intel Xeon).", "a batch of r²SCAN single points in our DFT code, 6 runs (110 atoms): 9 to 12 s each on 16 vCPUs (AMD EPYC).", "a batch of HSE06 relaxations in our DFT code, 33 runs (2 to 110 atoms): 13 to 427 s each on 16 vCPUs (AMD EPYC).", "a batch of HSE06 single points in our DFT code, 12 runs (110 atoms): 19 to 432 s each on 16 vCPUs (AMD EPYC)."]}